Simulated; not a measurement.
{"formula": "LaY3As4", "space_group": "Cmmm", "property": "surface energy and work function", "of": {"face": "(0 1 0)", "terminations": ["LaYAs2, with Y2As2 at 2.95 Å beneath it as cut", "Y2As2, with LaYAs2 at 2.95 Å beneath it as cut"]}, "method": {"name": "r²SCAN+rVV10 on a slab", "program": "dft", "known_error": "In our r²SCAN tests, work functions were 0.2 eV too low on average and up to 0.7 (37 faces of 16 crystals), and five elements' mean surface energies within 21% of measurement; compounds' are untested."}, "notes": ["The surface stress is rough: in our test on one face of a metal, it went from 0.8 to 1.9 N/m with the mesh and the thickness.", "The cut breaks 8.6 Y–As (2.90 to 2.95 Å) and 2.9 La–As (3.00 Å) bonds per nm², for the two new faces together.", "The slab's two sides differ, so its energy and stress are their means, and any pair of numbers is in the order of the terminations.", "The slab is bare and stoichiometric. A learned potential (PET-OMat) chose its cut and starting positions, from which r²SCAN+rVV10 relaxed it, with its middle held. A reconstruction may have been missed, and no other thickness was tried."], "structure": {"cell": {"a": 8.349, "b": 11.799, "c": 4.173}, "sites": [["La", "2a", 0, 0, 0], ["Y", "2b", 0.5, 0, 0], ["Y", "4f", 0.25, 0.25, 0.5], ["As", "4h", 0.2592, 0, 0.5], ["As", "4i", 0, 0.2544, 0]], "relaxed_in": "r²SCAN+rVV10", "starting_structure": "a calculated one from the Alexandria database", "slab": {"atoms": 24, "thickness_A": 17.7, "surface_cell": {"a": 4.17, "b": 8.35, "gamma": 90.0}}}, "values": {"mean_surface_energy_J_per_m2": 0.86, "work_function_eV": [3.71, 4.18], "mean_tensile_surface_stress_averaged_over_directions_N_per_m": 1.3, "outer_atoms_move_out_from_slab_middle_A": [{"La": 0.01, "Y": -0.14, "As": 0.0}, {"As": 0.06, "Y": -0.12}]}, "ground_state": {"method": "r²SCAN+rVV10", "program": "dft", "energy_above_hull_meV_per_atom": 18, "magnetic_order": "none"}, "run_times": {"this_property": ["The learned potential PET-OMat, first guess at the structure, which DFT may not use (8 atoms): 10 s on 4 vCPUs (AMD EPYC).", "The learned potential PET-OMat, screening and relaxations of candidate slabs, 3 runs (at most 112 atoms): from 21 s (1 face) to 83 s (13 faces) on 16 vCPUs, summing to 2.3 min.", "r²SCAN+rVV10 relaxation in a fixed cell, 3 runs (cell with vacuum): from 41 s (32 atoms, 25 k-points, 4 steps) to 2.0 min (24 atoms, 45 k-points, 5 steps) on 16 vCPUs (Intel Xeon), summing to 4.2 min.", "r²SCAN+rVV10 single point, 6 runs: from 20 s (8 atoms, 1,078 k-points) to 1.7 min (24 atoms, 91 k-points, cell with vacuum) on 16 vCPUs (Intel Xeon), summing to 5.2 min.", "r²SCAN+rVV10 single point with band energies (32 atoms, 56 k-points, bands at 16 k-points, cell with vacuum): 79 s on 16 vCPUs (AMD EPYC).", "Together these used 3.5 vCPU-hours.", "These runs were for 3 cuts of its faces together."]}}